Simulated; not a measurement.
{"formula": "Au2In2Se3S", "space_group": "C2", "property": "orbital make-up of the electronic states", "method": {"name": "r²SCAN+rVV10, with Löwdin's projections of the states", "program": "our DFT code", "known_error": "In our tests on 61 crystals, our DFT code and VASP agreed within 0.05 eV on a centre and 1 point on a share nine times in ten, but another choice of orbitals often changes a share by 10 to 60% of itself, and typically moves a centre by 0.1 eV, or by 0.3 for an early metal's d and 0.7 for a metal's p."}, "notes": ["Our DFT code projects the states on free atoms' orbitals, made orthogonal by Löwdin's method, and our own script averages over energy, so counts and shares are approximate.", "A shell's centre is the mean energy of the middle 80% of its filled states, over all its element's atoms, and its marks are the means around their 10% and 90% points. Its count includes its share of the bonds, so a formally empty shell has one too.", "The shares of the highest filled and the lowest empty state are means over any states that are degenerate with them. Those within 0.3 eV can differ, since a flatter band nearby can outweigh that state.", "The rest of the states lies in shells that aren't named, such as most elements' outer s, or in no orbital, as between the atoms. Most metals' empty p shells aren't projected on, so their neighbours' counts and shares take in part of that weight.", "These states are calculated without spin–orbit coupling, which would split Au 5d, In 5p and Se 4p.", "The remaining notes are on the crystal's structure and ground state.", "The gap in r²SCAN+rVV10 is typically 20 to 30% too narrow, by our tests.", "With spin–orbit coupling a gap in r²SCAN+rVV10 is usually too narrow, so it needn't be nearer the real one than the gap without."], "caution": "The crystal's structure or ground state is in some doubt; see the notes after the results.", "values": {"filled_shells": {"Au 5d": {"electrons_per_atom": 9.6, "centre_eV": -2.97, "lower_mark_eV": -4.8, "upper_mark_eV": -1.3}, "In 5s": {"electrons_per_atom": 1.0, "centre_eV": -5.87, "lower_mark_eV": -12.1, "upper_mark_eV": -2.5}, "In 5p": {"electrons_per_atom": 1.6, "centre_eV": null, "lower_mark_eV": null, "upper_mark_eV": -1.1}, "Se 4p": {"electrons_per_atom": 4.5, "centre_eV": -2.47, "lower_mark_eV": -5.2, "upper_mark_eV": -0.4}, "S 3p": {"electrons_per_atom": 4.7, "centre_eV": -3.53, "lower_mark_eV": -6.1, "upper_mark_eV": -0.8}}, "shares_within_0.3_eV_of_the_valence_band_top_percent": {"Se 4p": 58, "Au 5d": 20, "S 3p": 10, "In 5p": 3, "In 5s": 1, "the rest": 9}, "shares_within_0.3_eV_of_the_conduction_band_bottom_percent": {"Se 4p": 33, "In 5s": 31, "Au 5d": 9, "In 5p": 3, "S 3p": 2, "the rest": 22}, "shares_of_the_highest_filled_state_percent": {"Se 4p": 55, "Au 5d": 22, "S 3p": 8, "In 5p": 2, "In 5s": 1, "the rest": 12}, "shares_of_the_lowest_empty_state_percent": {"Se 4p": 32, "In 5s": 31, "Au 5d": 14, "S 3p": 1, "In 5p": 1, "the rest": 22}}, "structure": {"cell": {"a": 12.524, "b": 6.088, "c": 6.197, "beta": 118.8}, "sites": [["Au", "4c", 0.1295, 0, 0.6977], ["In", "4c", 0.1294, 0.489, 0.3454], ["Se", "2a", 0, 0.2223, 0], ["Se", "4c", 0.269, 0.3067, 0.778], ["S", "2b", 0, 0.7012, 0.5]], "relaxed_in": "r²SCAN+rVV10", "starting_structure": "a calculated one from the Open Quantum Materials Database"}, "ground_state": {"method": "r²SCAN+rVV10", "program": "our DFT code", "energy_above_hull_meV_per_atom": 67, "magnetic_order": "none"}, "notes_on_the_results": {"notes": ["Part of In 5p lies far down, among the s bands, which pull its lower mark down to −13.1 eV, and can pull its centre too, which comes out at −5.18 eV, so neither is given as a value.", "Energies are from the valence-band top, and states are counted down to −12 eV, or −17 for In 5s, In 5p, Se 4p and S 3p. A shell may have gaps between its marks, so its centre is a mean and needn't be a level. Weight in a distant band can pull a mark far out, and the centre too.", "The remaining notes are on the crystal's structure and ground state.", "The crystal's relaxation moved far from the starting structure."]}, "run_times": {"this_property": ["Our DFT code, r²SCAN+rVV10 single point with density of states (8 atoms, 5×5×5 k-mesh, 1,210-point k-mesh for the density of states): 53 s on 16 vCPUs (AMD EPYC)."]}}